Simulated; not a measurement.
{"formula": "Ba3CoSn2O9", "space_group": "P-3m1", "property": "magnetocrystalline anisotropy and orbital moments", "method": {"name": "r²SCAN with spin–orbit coupling, in the projected form, by second variation", "program": "dft", "known_error": "On insulators with first-row d³ or high-spin d⁵ ions in our tests, it missed the measured anisotropy by up to 0.35 meV per magnetic atom. On eight of those in the DFT code, second variation missed by up to 0.13 meV, which was half of that crystal's measured value, and gave the wrong sign for one with a tiny anisotropy. r²SCAN has no unique form for spins that can tilt. On 60 random magnets with small cells, in the DFT code but with older PAW data and coarser k-meshes, the spin–orbit part in its multicollinear form, which we trust less, differed from the projected form's by a median of 21%, and had the other sign for 6. In the projected form, second variation came within 10% of self-consistent runs for 56 of the 58 of those that had both."}, "notes": ["These values belong to the calculated collinear order, which may well not be the real one, and another order would have others.", "The anisotropy is for 0 K, and includes the dipolar energy. We haven't tested the orbital moments against measurements.", "An element's sites are numbered as they come in the structure.", "The remaining notes are on the crystal's structure and ground state.", "In our tests on oxides, the gap in r²SCAN with a U missed measured ones by 0.5 eV on average, and was about as often too wide as too narrow.", "r²SCAN+U can choose the wrong magnetic order, or give one to a crystal that really has none."], "caution": "The crystal's structure or ground state is in some doubt; see the notes after the results.", "structure": {"cell": {"a": 5.767, "c": 7.069}, "sites": [["Ba", "1a", 0, 0, 0], ["Ba", "2d", "1/3", "2/3", 0.3385], ["Co", "1b", 0, 0, 0.5], ["Sn", "2d", "1/3", "2/3", 0.8301], ["O", "3e", 0.5, 0, 0], ["O", "6i", 0.1628, 0.8372, 0.6615]], "relaxed_in": "r²SCAN+U (U = 2.3 eV on Co)", "starting_structure": "a calculated one from the Alexandria database"}, "values": {"anisotropy_constant_MJ_per_m3": 0.072, "anisotropy_energy_meV_per_magnetic_atom": 0.092, "easy_axis": "a", "hard_axis": "[0.50 1 0.79]", "direction_is_clear_of_the_known_error": false, "orbital_moments_μB": {"spins along a": {"Co": 0.058}, "spins along [0.50 1 −0.63]": {"Co": 0.058}}}, "ground_state": {"method": "r²SCAN+U", "program": "dft", "energy_above_hull_meV_per_atom": 93, "magnetic_order": "antiferromagnetic", "kind_of_order_is_decided_in_this_method": false}, "notes_on_the_results": {"notes": ["In the calculated order, spins are opposed in 2/3 of the Co–Co pairs at 5.77 Å and in none at 7.07 Å. The real crystal's pattern can be another.", "Spin–orbit coupling is added to the collinear state by second variation. In r²SCAN the spin moments within atomic spheres are Co ±3.16; O1 ±0.03 and 0.00; O2 ±0.21 and ±0.19 μB. This calculation leaves out the U, so its moments and gap differ from the ground state's. Without spin–orbit coupling, and on a rough k-mesh, the gap is about 0.4 eV.", "The easiest direction comes out as a. Spins along [0.50 1 −0.63] cost 0.092 meV per magnetic atom more, and along [0.50 1 0.79], the hardest, 0.296. The barrier between the first two is K = 0.072 MJ/m³. In our tests on insulators semilocal functionals have missed by as much as this K, so which direction is easiest is in some doubt. The order has less symmetry than the crystal, and this is for the domain whose spins are reversed by the shortest step along [110] and kept by that along a.", "In meV per magnetic atom, the energy along [0.50 1 −0.63] less that along a is made of +0.072 from spin–orbit coupling in second variation and +0.020 from the dipolar fields between the atoms (without a sample's shape). Half the change in each element's spin–orbit energy is Ba +0.020, Co +0.048, Sn +0.013, O −0.002. That splits what two elements cause together equally between them, and would add up to the first part if second order were exact.", "Orbital moments are means over a site's atoms, projected on orthogonalised (Löwdin) atomic orbitals, in second variation, and positive where parallel to the atom's spin.", "The dipolar part is summed over the spin density of the run without spin–orbit coupling. It leaves out each atom's field on itself, taking an atom to be all the points that lie nearest to it.", "In its projected form, r²SCAN sees the spin density only along the direction that is being tested, so a tilt of the spins away from that direction has no exchange field.", "The finest k-mesh has 384 points, with a smearing of 0.05 eV. The directions are compared by their free energies at that smearing. The PAW data and the cutoff, of 594 eV, are the defaults of the DFT code.", "The remaining notes are on the crystal's structure and ground state.", "A non-collinear magnetic order, of which none was calculated, is likely to be lower."]}, "run_times": {"this_property": ["r²SCAN single point (30 atoms, 48 k-points, spin-polarised): 19 s on 8 vCPUs (Intel Xeon).", "NumPy and SciPy, dipolar sum over the spin density: 19 s on 8 vCPUs (Intel Xeon).", "r²SCAN single point with force-theorem magnetic anisotropy, continued from the converged state, 2 runs (30 atoms, 48 k-points, spin-polarised): 2.2 min and 6.9 min (384-point k-mesh for the non-self-consistent bands) on 8 vCPUs (Intel Xeon).", "Together these used 78 vCPU-minutes."]}}